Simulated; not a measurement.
{"formula": "KCaCo2Cl8", "space_group": "P-1", "property": "magnetic ground state among collinear orders", "method": {"name": "r²SCAN+U+rVV10 (U = 2.3 eV on Co)", "program": "dft", "known_error": "On oxides and halides with a U in our tests, it told rightly whether a magnet has a net moment or is an antiferromagnet in 158 of 184, missed measured ordered moments by 0.3 μB on average, and gave an order to 10 of 11 that really have none. Its competing phases and elements may have used any of our builds. Put on one zero, their energies agreed within 0.13 meV per atom in nine of ten, but about one magnetic run in fifty ended in another state."}, "notes": ["The moments are spins alone, and a site's is that within a sphere whose radius is about 0.4 of its atom's shortest bond.", "A label such as Cl3 counts that element's sites, in the structure's order.", "In our tests on five chlorides and bromides, the gap in r²SCAN with a U was up to 1.5 eV too narrow.", "With a U, an order of the d orbitals can distort a crystal far more than it really does."], "caution": "Some of these results are doubtful; see the notes after them.", "values": {"magnetic_order": "ferromagnetic", "kind_of_order_is_decided_in_this_method": false, "net_moment_μB_per_formula_unit": 7.0, "magnetisation_T": 0.26, "site_moments_μB": {"Co": 2.68, "Cl3": 0.21, "Cl1": 0.09, "Cl2": 0.08, "Cl4": 0.09}, "list_of_orders": [{"order": "spins opposed in none of the Co–Co pairs at 5.51 Å, none at 5.71 Å, all at 5.89 Å and all at 6.28 Å", "energy_meV_per_magnetic_atom": -0.2}, {"order": "parallel spins", "energy_meV_per_magnetic_atom": 0}, {"order": "spins opposed in none of the Co–Co pairs at 5.51 Å, all at 5.71 Å, half at 5.89 Å and all at 6.28 Å", "energy_meV_per_magnetic_atom": 0.2}, {"order": "spins opposed in none of the Co–Co pairs at 5.51 Å, all at 5.71 Å, half at 5.89 Å and none at 6.28 Å", "energy_meV_per_magnetic_atom": 0.4}, {"order": "spins opposed in all of the Co–Co pairs at 5.51 Å, none at 5.71 Å, half at 5.89 Å and none at 6.28 Å", "energy_meV_per_magnetic_atom": 0.4}]}, "structure": {"cell": {"a": 6.276, "b": 6.411, "c": 9.452, "alpha": 92.19, "beta": 106.15, "gamma": 119.2}, "sites": [["K", "1a", 0, 0, 0], ["Ca", "1g", 0, 0.5, 0.5], ["Co", "2i", 0.4917, 0.2446, 0.7557], ["Cl", "2i", 0.1039, 0.2117, 0.6808], ["Cl", "2i", 0.2221, 0.4241, 0.3074], ["Cl", "2i", 0.3691, 0.7094, 0.9975], ["Cl", "2i", 0.4622, 0.899, 0.6672]], "relaxed_in": "r²SCAN+U+rVV10 (U = 2.3 eV on Co)", "starting_structure": "a calculated one from the Alexandria database"}, "ground_state": {"method": "r²SCAN+U+rVV10", "program": "dft", "energy_above_hull_meV_per_atom": 98}, "notes_on_the_results": {"notes": ["By their coarse meshes of k-points, the list's energies can be several meV off.", "The lowest orders that were compared lie within 1 meV per magnetic atom of each other, so in this method the crystal would order only below about 10 K, if at all, unless other pairs of spins couple more strongly.", "The crystal's relaxation began in space group R-3 with 12 atoms in the primitive cell, and didn't keep that symmetry.", "The magnetic order is undecided, since the lowest states are too close to rank with confidence. One of them has opposed spins and no net moment, and the values are for another.", "No state is clearly lower than this one, of those found from 23 collinear starts. The list's distances and energies, per Co, are from rougher runs with fewer k-points, on the structure relaxed from parallel spins. With the full k-points, and relaxed only where that promised a gain, the best other state lies 0.2 meV per Co lower. That is so slight that parallel spins are shown by convention. The list leaves out further states, from +0.5 up.", "The electrons with a U may settle in several states, and this is the lowest that a search found in this cell. The orbitals with a U have less symmetry than the starting structure, and the atoms were free to follow. A run that starts from free atoms' orbitals, with high parallel spins, ends instead in a metal. That lies 5 meV per atom above the lowest state that a search of the orbitals finds, with both on a starting guess that a learned potential had relaxed and DFT hadn't."]}}